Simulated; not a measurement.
{"formula": "Ti2NiPd9", "space_group": "P4/mmm", "property": "Bader charges", "method": {"name": "r²SCAN, with Bader's analysis of the density", "program": "our DFT code", "known_error": "In our tests on over 100 crystals, our DFT code's and VASP's mean charges of an element differed by 0.01 e in the median, and by about 0.3 e at most, in perchlorates, where our DFT code's match a calculation with all the electrons."}, "notes": ["Sites are numbered by element in the order of the structure's list, and are given only where an element's atoms differ by 0.05 e or more.", "A Bader charge is not an oxidation state: in a salt it's usually smaller, and in an alloy it also counts how the atoms share the space.", "Our own script averages the atoms' charges, and gives any maximum of the density on a bond between two like atoms of a non-metal or metalloid to those atoms.", "Electrons between the atoms, as in an electride, count as an atom's unless the density has a maximum there.", "The remaining notes are on the crystal's structure and ground state.", "r²SCAN can give a metal moments that are too large, or that the real one lacks, and can choose the wrong order."], "values": {"mean_charges_e": {"Ti": 1.6, "Ni": 0.39, "Pd": -0.4}, "charges_of_unlike_sites_e": {"Pd1": -0.22, "Pd2": -0.49, "Pd3": -0.48, "Pd4": -0.36}, "mean_basin_volumes_Å3": {"Ti": 9.5, "Ni": 11.7, "Pd": 16.1}}, "structure": {"cell": {"a": 3.89, "c": 11.581}, "sites": [["Ti", "2g", 0, 0, 0.3263], ["Ni", "1a", 0, 0, 0], ["Pd", "1c", 0.5, 0.5, 0], ["Pd", "2e", 0, 0.5, 0.5], ["Pd", "2h", 0.5, 0.5, 0.3342], ["Pd", "4i", 0, 0.5, 0.1679]], "relaxed_in": "r²SCAN", "starting_structure": "a calculated one from the Alexandria database"}, "ground_state": {"method": "r²SCAN", "program": "our DFT code", "energy_above_hull_meV_per_atom": 29, "magnetic_order": "antiferromagnetic"}, "run_times": {"this_property": ["Our DFT code, r²SCAN single point with Bader charges, with its SCF unconverged (24 atoms, 320 k-points, spin-polarised): 5.7 min on 16 vCPUs (AMD EPYC).", "Our DFT code, r²SCAN single point with Bader charges (24 atoms, 320 k-points, spin-polarised): 10 min on 32 vCPUs (Intel Xeon).", "Together these used 6.9 vCPU-hours."]}}